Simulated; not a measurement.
{"formula": "V2Ni6Ir", "space_group": "C2/m", "property": "magnetic ground state among collinear orders", "method": {"name": "r²SCAN", "program": "dft", "known_error": "On metals of V to Ni other than oxides and halides in our tests, it told rightly whether a magnet has a net moment or is an antiferromagnet in 82 of 96, made strong magnets' net moments 14% too large on average, and gave moments to 13 of 22 that have no magnetic order. Its competing phases and elements may have used any of our builds. Put on one zero, their energies agreed within 0.13 meV per atom in nine of ten, but about one magnetic run in fifty ended in another state."}, "notes": ["The values leave out spin–orbit coupling."], "values": {"magnetic_order": "none", "kind_of_order_is_decided_in_this_method": true, "net_moment_μB_per_formula_unit": 0.0}, "structure": {"cell": {"a": 8.101, "b": 3.534, "c": 7.582, "beta": 110.23}, "sites": [["V", "4i", 0.3279, 0, 0.7664], ["Ni", "4i", 0.0005, 0, 0.6638], ["Ni", "4i", 0.3327, 0, 0.1122], ["Ni", "4i", 0.3344, 0, 0.4469], ["Ir", "2a", 0, 0, 0]], "relaxed_in": "r²SCAN", "starting_structure": "a calculated one from the Alexandria database"}, "ground_state": {"method": "r²SCAN", "program": "dft", "energy_above_hull_meV_per_atom": 35}, "notes_on_the_results": {"notes": ["No lower state came from starting with parallel or opposed spins."]}}